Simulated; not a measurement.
{"formula": "Y3Al5O12", "space_group": "Ia-3d", "property": "the elastic constants, and the bulk, shear and Young's moduli", "method": {"name": "small strains, starting from the crystal as relaxed in vdW-DF2", "program": "VASP 6.6.1", "run_in": "vdW-DF2", "as_run": ["VASP strained the relaxed crystal, in vdW-DF2."], "in_general": "The cell is strained slightly along each independent direction, its atoms are relaxed, and the elastic constants are read from the stresses, in the ground state's own method and magnetic order. The moduli are Hill's means for a dense polycrystal at 0 K. They say how a perfect crystal gives at first, and nothing of when it yields or breaks. Our DFT code, VASP or ABINIT gives the forces and stresses, and our own scripts fit the constants to them. Outside our DFT code they also relax the atoms, and they correct VASP's stress for its cutoff."}, "notes": ["VASP strained the relaxed crystal, in vdW-DF2."], "values": {"bulk_modulus_in_GPa": 162, "shear_modulus_in_GPa": 102, "Young's_modulus_in_GPa": 253}, "structure": {"cell": {"a": 12.254}, "sites": [["Y", "24c", 0.125, 0, 0.25], ["Al", "16a", 0, 0, 0], ["Al", "24d", 0.375, 0, 0.25], ["O", "96h", 0.0306, 0.0497, 0.6492]], "relaxed_in": "vdW-DF2", "starting_structure": "a measured one from the Crystallography Open Database"}, "notes_on_the_results": {"notes": ["Elastic constants in GPa (atoms relaxed under strains of about 1%): C₁₁ = 292, C₁₂ = 96.3, C₄₄ = 105.", "A polycrystal, by Hill's mean: bulk modulus 162 GPa, shear modulus 102 GPa, Young's modulus 253 GPa, Poisson's ratio 0.24."]}, "run_times": {"this_calculation": ["The learned potential PET-OMat, finite-difference Hessian to precondition DFT's relaxation, 2 runs (80 atoms): 36 to 37 s each on 4 vCPUs (AMD EPYC).", "VASP, vdW-DF2 relaxation in a fixed cell for the elastic constants, 2 runs (80 atoms, 3×3×3 k-mesh, 5 steps): 47 to 49 min each on 32 vCPUs.", "Together these used 51 vCPU-hours."]}}